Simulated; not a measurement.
{"formula": "C14H16O5", "space_group": "P-1", "property": "effective masses", "method": {"name": "r²SCAN+rVV10 without spin–orbit coupling or phonons, as the bare bands' conductivity masses, averaged over each edge's carriers at 300 K", "program": "The DFT code and BoltzTraP2 26.3.1"}, "notes": ["A carrier's mass is the harmonic mean over directions.", "The distance to the next band is the least at one k-point, among the states within 0.1 eV of the edge.", "A density-of-states mass gives the effective density of states at 300 K, and can lie under the conductivity mass where a band isn't parabolic.", "Values are capped at 50 mₑ. A heavier mass is only rough, and the interpolation's noise can make it far too light.", "Coordinates of k are in the reciprocal axes of the conventional cell.", "The remaining notes are on the crystal's structure and ground state.", "In a crystal of molecules, the gap in r²SCAN+rVV10 was typically 35 to 45% narrower than by G₀W₀ in our tests."], "caution": "Some of these results are doubtful; see the notes after them.", "values": {"electron_mass_mₑ": 26, "electron_masses_by_direction_mₑ": {"at 6° from the normal to the bc plane": 13, "at 7° from b": 35, "at 3° from the normal to the ab plane": "over 50"}, "electron_density_of_states_mass_mₑ": 15, "effective_density_of_conduction_states_at_300_K_per_cm3": 1.5e+21, "conduction_bottom_at": "near k = (−0.17, 0.43, 0.28)", "distance_to_the_next_conduction_band_eV": 0.0, "hole_mass_mₑ": 26, "hole_masses_by_direction_mₑ": {"at 6° from a": 14, "at 6° from the normal to the ab plane": 26, "at 18° from [1−10]": "over 50"}, "hole_density_of_states_mass_mₑ": 11, "effective_density_of_valence_states_at_300_K_per_cm3": 9.3e+20, "valence_top_at": "zone-boundary point k = (0, 0.5, 0)", "distance_to_the_next_valence_band_eV": 0.06}, "structure": {"cell": {"a": 6.379, "b": 9.649, "c": 10.888, "alpha": 69.45, "beta": 84.65, "gamma": 72.94}, "sites": [["C", "2i", 0.0242, 0.253, 0.3768], ["C", "2i", 0.0473, 0.2294, 0.1049], ["C", "2i", 0.0717, 0.1994, 0.9789], ["C", "2i", 0.1018, 0.13, 0.7485], ["C", "2i", 0.1024, 0.8279, 0.196], ["C", "2i", 0.1169, 0.7941, 0.0814], ["C", "2i", 0.2116, 0.5313, 0.583], ["C", "2i", 0.2376, 0.1848, 0.3165], ["C", "2i", 0.2438, 0.237, 0.1666], ["C", "2i", 0.2753, 0.1612, 0.9205], ["C", "2i", 0.2762, 0.4002, 0.1228], ["C", "2i", 0.2898, 0.126, 0.8063], ["C", "2i", 0.3978, 0.4014, 0.2389], ["C", "2i", 0.422, 0.2437, 0.3459], ["H", "2i", 0.1133, 0.1026, 0.6594], ["H", "2i", 0.1169, 0.4863, 0.1063], ["H", "2i", 0.1533, 0.5663, 0.4827], ["H", "2i", 0.1638, 0.9961, 0.427], ["H", "2i", 0.2485, 0.8226, 0.2431], ["H", "2i", 0.2733, 0.7619, 0.0356], ["H", "2i", 0.2477, 0.4073, 0.6289], ["H", "2i", 0.3014, 0.4911, 0.2767], ["H", "2i", 0.3534, 0.5723, 0.5827], ["H", "2i", 0.3664, 0.4243, 0.0311], ["H", "2i", 0.3934, 0.159, 0.145], ["H", "2i", 0.4238, 0.1564, 0.9645], ["H", "2i", 0.4477, 0.0957, 0.7614], ["H", "2i", 0.4233, 0.8376, 0.6669], ["H", "2i", 0.4417, 0.5798, 0.7893], ["H", "2i", 0.5016, 0.1522, 0.5305], ["O", "2i", 0.0361, 0.5952, 0.6593], ["O", "2i", 0.0691, 0.8287, 0.5394], ["O", "2i", 0.1308, 0.7512, 0.8414], ["O", "2i", 0.2858, 0.0225, 0.3718], ["O", "2i", 0.4111, 0.2503, 0.4738]], "relaxed_in": "r²SCAN+rVV10", "starting_structure": "a measured one from the Crystallography Open Database"}, "ground_state": {"method": "r²SCAN+rVV10", "program": "dft", "energy_above_hull_meV_per_atom": 194, "magnetic_order": "none"}, "notes_on_the_results": {"notes": ["Electrons, whose edge lies at a point near k = (−0.17, 0.43, 0.28): 13.3 mₑ at 6° from the normal to the bc plane, 34.9 at 7° from b and 98 at 3° from the normal to the ab plane, with a harmonic mean of 26.3. Their density-of-states mass, with all bands and valleys, is 15.0 mₑ. At the edge's own wavevector, the next band lies 0.08 eV higher. Among the states within 0.1 eV of the edge, that vertical distance falls to zero.", "Holes, whose edge lies at the zone-boundary point k = (0, 0.5, 0): 14.4 mₑ at 6° from a, 26.4 at 6° from the normal to the ab plane and 110 at 18° from [1−10], with a harmonic mean of 25.8. Their density-of-states mass, with all bands and valleys, is 11.1 mₑ. At the edge's own wavevector, the next band lies 0.13 eV lower. Among the states within 0.1 eV of the edge, that vertical distance falls to about 0.06 eV.", "HSE06 puts the valence top at zone-boundary point k = (0.5, 0.5, 0), so the holes' masses may differ from these.", "The remaining notes are on the crystal's structure and ground state.", "Its volume ends 6% smaller than in the measured structure from which it began. The calculation leaves out thermal and zero-point expansion."], "on_the_method": {"known_error": "We have no test on crystals of molecules or on bands as narrow as its electrons' and holes', whose masses depend strongly on the functional, and whose real carriers often hop as small polarons."}}, "run_times": {"this_property": ["r²SCAN+rVV10 single point with band energies, 5 runs (70 atoms, 24 k-points): from 12 s (bands at 1 k-point) to 1.7 min (bands at 320 k-points) on 16 vCPUs, summing to 4.8 min.", "BoltzTraP2, band interpolation and Boltzmann transport (70 atoms, 6 bands, 146 irreducible k-points): 3 s on 4 vCPUs (AMD EPYC).", "Together these used 76 vCPU-minutes."]}}